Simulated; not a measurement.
{"formula": "CeIn3", "space_group": "Pm-3m", "property": "relaxed structure and ground state", "method": {"name": "revPBE", "program": "dft", "in_general": "The crystal is relaxed with density functional theory in a plane-wave PAW code, using revPBE, a GGA functional, with spin. DFT starts from a learned potential's guess (PET-MAD or PET-OMat) where that lies near the starting structure, and from the starting structure too where the guess goes far. A few collinear magnetic orders are tried wherever a moment survives, and the relaxation keeps the starting symmetry unless such an order lowers it. All this is at 0 K, for perfectly ordered crystals, without zero-point energy, spin–orbit coupling, a Hubbard U or long-range dispersion forces."}, "notes": ["Ce's 4f electrons are in the valence. Functionals often place such levels poorly, and we haven't tested revPBE on them."], "structure": {"cell": {"a": 4.759}, "sites": [["Ce", "1a", 0, 0, 0], ["In", "3c", 0, 0.5, 0.5]], "relaxed_in": "revPBE", "starting_structure": "a measured one from the Crystallography Open Database", "before_relaxation": {"space_group": "Pm-3m", "cell": {"a": 4.691}, "sites": [["Ce", "1a", 0, 0, 0], ["In", "3c", 0, 0.5, 0.5]]}}, "values": {"volume_Å3_per_atom": 26.95, "density_g_per_cm3": 7.47, "formation_energy_eV_per_atom": -0.414, "band_gap_eV": 0.0, "magnetic_order": "antiferromagnetic", "net_spin_moment_μB_per_formula_unit": 0.0, "largest_atomic_spin_moment_μB": 0.83}, "measured": ["Measured at an unlisted temperature: a = 4.691 Å (Moshopoulou et al., Acta Crystallographica B, 2006; COD 2100455). The relaxed volume is 4.4% larger."], "notes_on_the_results": {"notes": ["Relaxed CeIn₃: space group Pm-3m, 4 atoms in the primitive cell, 26.95 Å³ per atom, 7.47 g/cm³", "Neighbours: Ce has 12 In at 3.37 Å [cuboctahedron]. In has 4 Ce at 3.37 Å and 8 In at 3.37 Å [cuboctahedron].", "Formation energy: −0.414 eV per atom, from fcc Ce (space group Fm-3m) and tetragonal In (space group I4/mmm).", "Magnetism: antiferromagnetic, with no net moment. Spins are opposed in 1/3 of the Ce–Ce pairs at 4.76 Å and in 2/3 at 6.73 Å. The spins form alternating (100) layers, 4.8 Å apart. The moments within atomic spheres, whose radii are about 0.4 of each atom's shortest bond and so grow with it, are Ce ±0.83 μB.", "This is the lowest state found from five collinear starts. On the structure relaxed from parallel spins, rougher runs with fewer k-points give the states these energies in meV per Ce, by the share of Ce–Ce pairs that are opposed: this order (1/3 at 4.76 Å), −5.7; 2/3 at 4.76 Å, −3.0; parallel, 0; all at 4.76 Å, +0.2. With the full k-points, and relaxed only where that promised a gain, this state lies 10.6 meV per Ce below parallel spins. This order promised next to none, so its structure is the one to which the parallel start relaxed. The list leaves out the state without moments, which lies at +42.", "Band gap (revPBE): none, so it is a metal. The density of states at the Fermi level, averaged over about 0.1 eV, is 1.86 per eV per atom."]}, "run_times": {"this_calculation": ["revPBE single point, 7 runs: from 1 s (4 atoms, 500 k-points, light settings) to 42 s (8 atoms, 250 k-points, spin-polarised, light settings) on 4 vCPUs (AMD EPYC), summing to 87 s.", "revPBE single point, 2 runs (8 atoms, spin-polarised): 17 s (1,024 k-points) and 77 s (250 k-points, light settings) on 16 vCPUs.", "revPBE relaxation (4 atoms, 500 k-points, spin-polarised, 6 steps): 18 s on 4 vCPUs (AMD EPYC).", "revPBE relaxation (4 atoms, 2,048 k-points, spin-polarised, 3 steps): 30 s on 16 vCPUs (Intel Xeon).", "revPBE single point with band energies (8 atoms, 1,024 k-points, bands at 121 k-points, spin-polarised): 63 s on 16 vCPUs (Intel Xeon).", "Together these used 57 vCPU-minutes."]}}